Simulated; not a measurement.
{"formula": "GeS", "space_group": "P4/nmm", "property": "dielectric response", "method": {"name": "r²SCAN perturbation theory for the field, and r²SCAN+rVV10 finite displacements for the vibrations, at 0 K", "program": "dft", "known_error": "In our tests against measurements, in r²SCAN, electronic permittivities of main-group and closed-shell compounds were typically 4% too high (65 crystals)."}, "notes": ["In our tests on crystals that have gaps under 1.5 eV and no Pb or Bi, the electronic permittivity was up to 40% off.", "The indices and the reflectance, at normal incidence, hold well below the gap and above the vibrations, and the polarisability is by Clausius and Mossotti's relation. A single permittivity is a mean over directions, and the single index and the reflectance follow from the mean electronic permittivity. The principal indices are listed lowest first, and the birefringence is their spread.", "Tensors have x along a and y in the plane of a and b, and a Born tensor is that of the atom at its site's listed position, with a row for each direction of the field.", "The listed frequencies are harmonic, at Γ and transverse, with each degenerate set given once, and a negative one is imaginary. Stability away from Γ wasn't calculated."], "caution": "Some of these results are doubtful; see the notes after them.", "structure": {"origin_choice": 2, "cell": {"a": 3.836, "c": 5.617}, "sites": [["Ge", "2c", 0.25, 0.25, 0.2139], ["S", "2c", 0.25, 0.25, 0.7858]], "relaxed_in": "r²SCAN+rVV10", "starting_structure": "a guess, made by putting other elements into another crystal's structure, and relaxing or resizing it with learned potentials"}, "values": {"static_permittivity": null, "electronic_permittivity": 22.5, "ionic_permittivity": null, "refractive_index": 4.74, "principal_refractive_indices": [3.429, 5.279, 5.279], "birefringence": 1.85, "reflectance_below_the_gap": 0.425, "electronic_polarisability_Å3_per_formula_unit": 8.66, "static_permittivity_tensor": null, "electronic_permittivity_tensor": [[27.9, 0, 0], [0, 27.9, 0], [0, 0, 11.8]], "born_charges_e": [{"site": "Ge", "mean": 4.88, "tensor": [[6.08, 0, 0], [0, 6.08, 0], [0, 0, 2.48]]}, {"site": "S", "mean": -4.88, "tensor": [[-6.08, 0, 0], [0, -6.08, 0], [0, 0, -2.48]]}], "infrared_active_frequencies_cm-1": [-140, 260], "permittivity_that_each_adds": null, "other_optical_frequencies_cm-1": [-34, 119, 153, 214], "highest_polar_longitudinal_frequency_cm-1": 309}, "measured": ["Measured on GeS (Pnma): electronic permittivity 14.8 (along c).", "Measured on GeS (Pnma): refractive index 3.48 (at 589 nm).", "Measured on GeS (Pnma): refractive index 3.5 (single crystal, 298 K, zero-frequency limit, electronic part only).", "Measured on GeS (Pnma): refractive index 3.267 (at 589 nm)."], "ground_state": {"method": "r²SCAN+rVV10", "program": "dft", "energy_above_hull_meV_per_atom": 110, "magnetic_order": "none"}, "notes_on_the_results": {"notes": ["The least direct gap is only 0.85 eV in r²SCAN, whose gaps are usually too narrow, so the electronic permittivity and the figures that follow from it may be too large. In our tests r²SCAN's ε∞ was 7% above measurement in GaAs, but 29% in Cu₂O, whose band edge has d states.", "The static permittivity is too unsure to count as a result. A vibration at Γ is imaginary, at 140i cm⁻¹, so in r²SCAN+rVV10 the crystal would distort, unless zero-point motion or heat holds it. The ions' response holds only at a minimum. Moving the atoms along the vibration at 140i cm⁻¹ would lower the space group to Aem2 or Pmn2_1, or further, depending on how its components are combined. From the electrons and the real vibrations alone, the static permittivity would be 27.9 in the plane of a and b and 16.6 along c, with a mean of 24.1.", "The lowest optical vibration's kinetic energy is 69% S and 31% Ge, and the highest one's 69% S and 31% Ge.", "The structure's symmetry forbids piezoelectricity.", "The remaining notes are on the crystal's structure and ground state.", "Another structure of this formula, a measured one (COD 2107064) in space group Pnma, lies 90 meV per atom below the crystal.", "At its size, the gap in r²SCAN+rVV10 is typically 20 to 40% too narrow, by our tests, and can be under half the real one."]}, "run_times": {"this_property": ["r²SCAN+rVV10 finite-difference Γ-point phonons with their ground state (4 atoms, 256 k-points): 9 s on 16 vCPUs (AMD EPYC).", "r²SCAN DFPT permittivity and Born charges with their ground state (4 atoms, 256 k-points, 1,372-point k-mesh for the density and further k-points of its own for the field's response): 2.5 min on 4 vCPUs (AMD EPYC).", "Together these used 13 vCPU-minutes."]}}